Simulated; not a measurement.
{"formula": "Ca3Co4As4", "space_group": "I-43m", "property": "orbital make-up of the electronic states", "method": {"name": "r²SCAN, with Löwdin's projections of the states", "program": "our DFT code", "known_error": "In our tests on 61 crystals, our DFT code and VASP agreed within 0.05 eV on a centre and 1 point on a share nine times in ten, but another choice of orbitals often changes a share by 10 to 60% of itself, and typically moves a centre by 0.1 eV, or by 0.3 for an early metal's d and 0.7 for a metal's p."}, "notes": ["Our DFT code projects the states on free atoms' orbitals, made orthogonal by Löwdin's method, and our own script averages over energy, so counts and shares are approximate.", "A shell's centre is the mean energy of the middle 80% of its filled states, over all its element's atoms, and its marks are the means around their 10% and 90% points. Its count includes its share of the bonds, so a formally empty shell has one too.", "Energies are from the Fermi level, and states are counted down to −12 eV, or −17 for As 4s and As 4p. A shell may have gaps between its marks, so its centre is a mean and needn't be a level. Weight in a distant band can pull a mark far out, and the centre too.", "Densities of states are of both spins, and are converged to about 5%, except beside narrow peaks and in dips. Those at the Fermi level are averaged over about 0.1 eV, so beside a steep edge they take in its tail.", "The rest of the states lies in shells that aren't named, such as most elements' outer s, or in no orbital, as between the atoms. Most metals' empty p shells aren't projected on, so their neighbours' counts and shares take in part of that weight.", "The empty d shell of Ca is projected on for the shares, and not for the counts.", "The d shell of Ca is wide enough to take in part of the neighbours' states, so its weight at the Fermi level can be too high.", "The remaining notes are on the crystal's structure and ground state.", "r²SCAN puts the magnetic metals Cr, Fe and Co too low in energy beside many of their compounds, so one that has been made can seem unstable, most of all where that element is among its competing phases.", "r²SCAN can give a metal moments that are too large, or that the real one lacks, and can choose the wrong order."], "structure": {"cell": {"a": 7.257}, "sites": [["Ca", "6b", 0, 0.5, 0.5], ["Co", "8c", 0.1293, 0.1293, 0.1293], ["As", "8c", 0.312, 0.312, 0.312]], "relaxed_in": "r²SCAN", "starting_structure": "a calculated one from the Alexandria database"}, "values": {"filled_shells": {"Co 3d": {"electrons_per_atom": 8.0, "centre_eV": -2.16, "lower_mark_eV": -4.3, "upper_mark_eV": -0.7}, "As 4s": {"electrons_per_atom": 1.7, "centre_eV": -11.98, "lower_mark_eV": -12.8, "upper_mark_eV": -9.0}, "As 4p": {"electrons_per_atom": 4.2, "centre_eV": -4.1, "lower_mark_eV": -5.9, "upper_mark_eV": -1.5}}, "states_at_the_fermi_level_per_eV_per_atom": 0.34, "mean_states_per_eV_per_atom_in_ranges_from_the_fermi_level": {"−1.5 to 0 eV": 0.82, "−0.3 to 0 eV": 0.48, "0 to 0.3 eV": 0.33, "0 to 1.5 eV": 0.59}, "shares_at_the_fermi_level_percent": {"Co 3d": 59, "As 4p": 24, "Ca 3d": 9, "As 4s": 2, "the rest": 5}, "states_at_the_fermi_level_per_eV_per_atom_of_its_element": {"Ca 3d": 0.12, "Co 3d": 0.55, "As 4s": 0.023, "As 4p": 0.23}}, "ground_state": {"method": "r²SCAN", "program": "our DFT code", "energy_above_hull_meV_per_atom": 77, "magnetic_order": "antiferromagnetic"}, "notes_on_the_results": {"notes": ["Within 1.5 eV of the Fermi level the density of states, per eV and atom and averaged over about 0.1 eV, is highest (1.53) at the lower end of that range. Within 1.5 eV of the Fermi level it is lowest (0.24) at the upper end of that range."]}, "run_times": {"this_property": ["Our DFT code, r²SCAN single point with density of states, 2 runs (22 atoms, 5×5×5 k-mesh, 9×9×9 k-mesh for the density of states, spin-polarised): 78 to 84 s each on 16 vCPUs (AMD EPYC).", "Of these, the runs added for the analysis of the shells (methods run: r²SCAN) used 22 vCPU-minutes.", "Of these, the runs added for the analysis of the Fermi level (methods run: r²SCAN) used 21 vCPU-minutes.", "A calculation may also rest on runs that weren't added for it."]}}